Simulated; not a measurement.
{"formula": "MoP2O8", "space_group": "P2_12_12", "property": "band gap under pressure", "method": {"name": "r²SCAN+rVV10, from cells of slightly less and more volume with the shape and atoms relaxed, at 0 K", "program": "dft", "known_error": "In our tests of r²SCAN on nine mostly stiff crystals without moments, the gap's dE/d ln V was on average 1.0 eV from the measured one and its dE/dP 7 meV per GPa, though a soft crystal's error per GPa can be many times that."}, "notes": ["Its molecules, chains or layers are only weakly bound to one another, so the modulus, and any slope per GPa, is rough.", "The remaining notes are on the crystal's structure and ground state.", "In a wide-gap oxide of Ti, V, Nb, Ta, Mo or W, the gap in r²SCAN+rVV10 is typically 0 to 15% below the measured edge of absorption, by our tests."], "caution": "Some of these results are doubtful; see the notes after them.", "structure": {"cell": {"a": 4.89, "b": 7.315, "c": 7.616}, "sites": [["Mo", "2a", 0, 0, 0.2112], ["P", "4c", 0.2434, 0.8875, 0.6406], ["O", "2a", 0, 0, 0.7256], ["O", "2b", 0, 0.5, 0.2941], ["O", "4c", 0.2144, 0.8886, 0.0766], ["O", "4c", 0.2214, 0.8792, 0.4466], ["O", "4c", 0.2515, 0.2079, 0.2644]], "relaxed_in": "r²SCAN+rVV10", "starting_structure": "a calculated one from the Alexandria database"}, "values": {"gap_slope_with_pressure_meV_per_GPa": 9.2, "gap_slope_with_log_volume_eV": -0.43, "least_direct_gap_slope_with_log_volume_eV": -1.0, "hydrostatic_bulk_modulus_GPa": 46.9}, "ground_state": {"method": "r²SCAN+rVV10", "program": "dft", "energy_above_hull_meV_per_atom": 0, "band_gap_eV": 3.98, "magnetic_order": "none"}, "notes_on_the_results": {"notes": ["With 2% less and more volume (steps of 0.02 in ln V), and the shape and atoms relaxed, the pressure changes by +1.05 and −0.83 GPa, which is a bulk modulus of 46.9 GPa. Each 1% of volume changes a by 0.17%, b by 0.21% and c by 0.62%.", "The r²SCAN+rVV10 gap changes by +7 meV when squeezed and by −10 meV when stretched, so dE/d ln V is −0.43 eV and dE/dP is 9.2 meV per GPa.", "The least direct gap changes by +19 meV when squeezed and by −21 meV when stretched, so its dE/d ln V is −1.00 eV and its dE/dP is 21.3 meV per GPa.", "A slope of under 1 eV in the volume is within the method's error, so even its sign is unsure."]}, "run_times": {"this_property": ["r²SCAN+rVV10 relaxation in a fixed cell, 8 runs (22 atoms, 144 k-points): from 13 s (1 step) to 34 s (6 steps) on 16 vCPUs (AMD EPYC), summing to 3.3 min.", "r²SCAN+rVV10 single point with band energies, 3 runs (22 atoms, bands at 50 k-points): from 15 s to 16 s (both of those: 54 k-points) on 16 vCPUs (AMD EPYC), summing to 46 s.", "Together these used 66 vCPU-minutes."]}}